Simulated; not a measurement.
{"material": "amorphous Si₀.₈Hf₀.₂O₁.₄₅N₀.₃₆ on GaN", "family": "amorphous insulators on GaN and silicon carbide", "design": {"channel": "GaN", "host": "Si", "guest": "Hf", "share": 0.2, "nitrogen": 0.2}, "what": "one periodic stack of amorphous Si₀.₈Hf₀.₂O₁.₄₅N₀.₃₆ and GaN(0001), with two interfaces", "formula": "Ga120Hf9H18N138O72Si36", "method": "Quenched from the melt with the learned potential PET-MAD, and partly relaxed in r²SCAN with the channel's inner planes held. The barriers use this stack's line-up, HSE06 edges for the channel, and dielectric-dependent PBE0 edges for the vibrating glass. The channel is two mirrored halves, whose backs are capped with hydrogen and face each other across a gap.", "check_against_measurements": {"summary": "Barriers for holes were compared with 18 photoemission values from three groups, mostly of simple oxides on GaN. A change of insulator within one group's values was 0.63 eV off, against 1.03 eV for predicting no change, but among the metal oxides alone it was hardly better than predicting no change. Barriers for electrons failed the same check (1.6 eV off, no better than no change), and oxynitrides, the interface's own dipole and the other properties are unchecked.", "properties": {"barrier for holes": {"bar": "missed, with an error in a change of 0.63 eV, where 0.5 was allowed and predicting no change gives 1.03", "least_change_taken_as_resolved": "0.65 eV"}}, "failed": {"barrier for electrons": "an error in a change of 1.63 eV, against a bar of 0.50 and 1.60 for predicting no change"}}, "known_limit": "Against 12 measured cases on GaN and SiC, ten of this method's conduction edges were within about 0.8 eV, as often high as low. MgO's was about 3 eV too low, and that of an oxide of Al and Ti 1.5 eV too high. So a change in the barrier for electrons between insulators was no better than predicting none.", "caveats": ["By our own rule, a cell is partly crystallised if its cations' strongest Bragg peak is over half a perfect crystal's. Glassy ones have 0.15 to 0.4 of it, and some lie between.", "The hybrid's gaps of these glasses can miss those of real films by about 2 eV either way. Silica's is 9.9 eV against a measured 8.9 (Afanas'ev and Stesmans, 2000), and MgO's barriers on GaN are 2.3 eV for holes and 0.1 for electrons, against a measured 1.2 and 2.8 (Supardan and colleagues, 2019)."], "against_photoemission": "This very pair wasn't compared. In the check's SiO₂ on GaN, the barrier for holes is within 0.1 eV of the median of 2 series of measurements (whose values span 1.2 eV). Nitrogen moves the valence edge, and this design may miss by another amount.", "quench_ps": 13.8, "partly_crystallised": false, "strongest_bragg_peak_of_the_cations": 0.176, "barriers_ev": {"electrons": 2.594, "holes": 1.108}, "r2scan_gap_at_one_k_point_ev": 1.383, "largest_force_left_ev_angstrom": 0.082, "structure_from_learned_potential": {"lattice_angstrom": [[9.567, 5.524, 0.0], [-9.567, 5.524, 0.0], [0.0, 0.0, 48.261]], "sites_fractional": [["Ga", 0.0006, 0.4985, 0.5813], ["Ga", 0.1653, 0.8319, 0.5806], ["Ga", 0.9982, 0.9998, 0.5807], ["Ga", 0.1693, 0.3317, 0.5813], ["Ga", 0.3282, 0.6646, 0.5795], ["Ga", 0.3332, 0.1617, 0.5821], ["Ga", 0.5001, 0.5086, 0.5848], ["Ga", 0.6627, 0.8313, 0.5791], ["Ga", 0.4972, 0.9922, 0.5786], ["Ga", 0.6703, 0.3277, 0.5835], ["Ga", 0.8258, 0.6587, 0.586], ["Ga", 0.8329, 0.1668, 0.5793], ["N", 0.1628, 0.6665, 0.5671], ["N", 0.3313, 0.999, 0.5673], ["N", 0.1695, 0.1653, 0.5682], ["N", 0.3338, 0.4959, 0.5676], ["N", 0.495, 0.8271, 0.5654], ["N", 0.502, 0.3356, 0.5724], ["N", 0.6666, 0.6635, 0.5686], ["N", 0.8312, 0.9991, 0.5676], ["N", 0.6646, 0.1621, 0.5674], ["N", 0.8323, 0.4972, 0.5695], ["N", 0.9928, 0.8281, 0.5699], ["N", 0.0016, 0.3314, 0.5675], ["Ga", 0.1663, 0.6667, 0.5271], ["Ga", 0.3326, 0.9999, 0.5272], ["Ga", 0.1674, 0.1668, 0.5277], ["Ga", 0.3342, 0.4993, 0.5276], ["Ga", 0.4992, 0.8323, 0.5263], ["Ga", 0.5006, 0.3345, 0.5292], ["Ga", 0.6669, 0.6653, 0.5282], ["Ga", 0.833, 0.9998, 0.5271], ["Ga", 0.6665, 0.1665, 0.5271], ["Ga", 0.8334, 0.5003, 0.5286], ["Ga", 0.9979, 0.8316, 0.5285], ["Ga", 0.0009, 0.3337, 0.5273], ["N", 0.0, 0.5, 0.5143], ["N", 0.1667, 0.8333, 0.5143], ["N", 0.0, 0.0, 0.5143], ["N", 0.1667, 0.3333, 0.5143], ["N", 0.3333, 0.6667, 0.5143], ["N", 0.3333, 0.1667, 0.5143], ["N", 0.5, 0.5, 0.5143], ["N", 0.6667, 0.8333, 0.5143], ["N", 0.5, 0.0, 0.5143], ["N", 0.6667, 0.3333, 0.5143], ["N", 0.8333, 0.6667, 0.5143], ["N", 0.8333, 0.1667, 0.5143], ["Ga", 0.0, 0.5, 0.4737], ["Ga", 0.1667, 0.8333, 0.4737], ["Ga", 0.0, 0.0, 0.4737], ["Ga", 0.1667, 0.3333, 0.4737], ["Ga", 0.3333, 0.6667, 0.4737], ["Ga", 0.3333, 0.1667, 0.4737], ["Ga", 0.5, 0.5, 0.4737], ["Ga", 0.6667, 0.8333, 0.4737], ["Ga", 0.5, 0.0, 0.4737], ["Ga", 0.6667, 0.3333, 0.4737], ["Ga", 0.8333, 0.6667, 0.4737], ["Ga", 0.8333, 0.1667, 0.4737], ["N", 0.1667, 0.6667, 0.4605], ["N", 0.3333, 1.0, 0.4605], ["N", 0.1667, 0.1667, 0.4605], ["N", 0.3333, 0.5, 0.4605], ["N", 0.5, 0.8333, 0.4605], ["N", 0.5, 0.3333, 0.4605], ["N", 0.6667, 0.6667, 0.4605], ["N", 0.8333, 1.0, 0.4605], ["N", 0.6667, 0.1667, 0.4605], ["N", 0.8333, 0.5, 0.4605], ["N", 0.0, 0.8333, 0.4605], ["N", 1.0, 0.3333, 0.4605], ["Ga", 0.1667, 0.6667, 0.4199], ["Ga", 0.3333, 1.0, 0.4199], ["Ga", 0.1667, 0.1667, 0.4199], ["Ga", 0.3333, 0.5, 0.4199], ["Ga", 0.5, 0.8333, 0.4199], ["Ga", 0.5, 0.3333, 0.4199], ["Ga", 0.6667, 0.6667, 0.4199], ["Ga", 0.8333, 1.0, 0.4199], ["Ga", 0.6667, 0.1667, 0.4199], ["Ga", 0.8333, 0.5, 0.4199], ["Ga", 0.0, 0.8333, 0.4199], ["Ga", 1.0, 0.3333, 0.4199], ["N", 0.0, 0.5, 0.4067], ["N", 0.1667, 0.8333, 0.4067], ["N", 0.0, 0.0, 0.4067], ["N", 0.1667, 0.3333, 0.4067], ["N", 0.3333, 0.6667, 0.4067], ["N", 0.3333, 0.1667, 0.4067], ["N", 0.5, 0.5, 0.4067], ["N", 0.6667, 0.8333, 0.4067], ["N", 0.5, 0.0, 0.4067], ["N", 0.6667, 0.3333, 0.4067], ["N", 0.8333, 0.6667, 0.4067], ["N", 0.8333, 0.1667, 0.4067], ["Ga", 0.0, 0.5, 0.3661], ["Ga", 0.1667, 0.8333, 0.3661], ["Ga", 0.0, 0.0, 0.3661], ["Ga", 0.1667, 0.3333, 0.3661], ["Ga", 0.3333, 0.6667, 0.3661], ["Ga", 0.3333, 0.1667, 0.3661], ["Ga", 0.5, 0.5, 0.3661], ["Ga", 0.6667, 0.8333, 0.3661], ["Ga", 0.5, 0.0, 0.3661], ["Ga", 0.6667, 0.3333, 0.3661], ["Ga", 0.8333, 0.6667, 0.3661], ["Ga", 0.8333, 0.1667, 0.3661], ["N", 0.1667, 0.6667, 0.3528], ["N", 0.3333, 1.0, 0.3528], ["N", 0.1667, 0.1667, 0.3528], ["N", 0.3333, 0.5, 0.3528], ["N", 0.5, 0.8333, 0.3528], ["N", 0.5, 0.3333, 0.3528], ["N", 0.6667, 0.6667, 0.3528], ["N", 0.8333, 1.0, 0.3528], ["N", 0.6667, 0.1667, 0.3528], ["N", 0.8333, 0.5, 0.3528], ["N", 0.0, 0.8333, 0.3528], ["N", 1.0, 0.3333, 0.3528], ["H", 0.3333, 1.0, 0.3317], ["H", 0.1667, 0.1667, 0.3317], ["H", 0.3333, 0.5, 0.3317], ["H", 0.5, 0.8333, 0.3317], ["H", 0.6667, 0.6667, 0.3317], ["H", 0.6667, 0.1667, 0.3317], ["H", 0.8333, 0.5, 0.3317], ["H", 0.0, 0.8333, 0.3317], ["H", 1.0, 0.3333, 0.3317], ["Ga", 0.0057, 0.5042, 0.003], ["Ga", 0.1787, 0.8339, 0.9973], ["Ga", 0.0006, 0.9988, 0.0008], ["Ga", 0.1679, 0.3324, 0.9992], ["Ga", 0.3395, 0.6665, 0.9974], ["Ga", 0.3324, 0.166, 0.9984], ["Ga", 0.5021, 0.4982, 0.0008], ["Ga", 0.6712, 0.8329, 0.0015], ["Ga", 0.5078, 0.0053, 0.9997], ["Ga", 0.6672, 0.3368, 0.0021], ["Ga", 0.8365, 0.6641, 0.0016], ["Ga", 0.8356, 0.1728, 0.0034], ["N", 0.176, 0.6693, 0.0135], ["N", 0.3388, 0.0029, 0.012], ["N", 0.1659, 0.165, 0.0131], ["N", 0.3336, 0.499, 0.0127], ["N", 0.5047, 0.8356, 0.0124], ["N", 0.4972, 0.33, 0.0136], ["N", 0.6719, 0.6683, 0.0145], ["N", 0.8356, 0.0028, 0.0128], ["N", 0.669, 0.1703, 0.015], ["N", 0.8359, 0.4989, 0.0149], ["N", 0.0076, 0.8349, 0.0118], ["N", 0.0044, 0.3352, 0.0148], ["Ga", 0.1692, 0.668, 0.0537], ["Ga", 0.3338, 0.0005, 0.0529], ["Ga", 0.1672, 0.1671, 0.0536], ["Ga", 0.3329, 0.5004, 0.0532], ["Ga", 0.4997, 0.8333, 0.0533], ["Ga", 0.4988, 0.3325, 0.0539], ["Ga", 0.6672, 0.6665, 0.0544], ["Ga", 0.8336, 1.0, 0.0542], ["Ga", 0.6662, 0.1669, 0.0547], ["Ga", 0.8335, 0.4996, 0.0548], ["Ga", 0.002, 0.8335, 0.0532], ["Ga", 0.0015, 0.334, 0.0546], ["N", 0.0, 0.5, 0.0671], ["N", 0.1667, 0.8333, 0.0671], ["N", 0.0, 0.0, 0.0671], ["N", 0.1667, 0.3333, 0.0671], ["N", 0.3333, 0.6667, 0.0671], ["N", 0.3333, 0.1667, 0.0671], ["N", 0.5, 0.5, 0.0671], ["N", 0.6667, 0.8333, 0.0671], ["N", 0.5, 0.0, 0.0671], ["N", 0.6667, 0.3333, 0.0671], ["N", 0.8333, 0.6667, 0.0671], ["N", 0.8333, 0.1667, 0.0671], ["Ga", 0.0, 0.5, 0.1076], ["Ga", 0.1667, 0.8333, 0.1076], ["Ga", 0.0, 0.0, 0.1076], ["Ga", 0.1667, 0.3333, 0.1076], ["Ga", 0.3333, 0.6667, 0.1076], ["Ga", 0.3333, 0.1667, 0.1076], ["Ga", 0.5, 0.5, 0.1076], ["Ga", 0.6667, 0.8333, 0.1076], ["Ga", 0.5, 0.0, 0.1076], ["Ga", 0.6667, 0.3333, 0.1076], ["Ga", 0.8333, 0.6667, 0.1076], ["Ga", 0.8333, 0.1667, 0.1076], ["N", 0.1667, 0.6667, 0.1209], ["N", 0.3333, 1.0, 0.1209], ["N", 0.1667, 0.1667, 0.1209], ["N", 0.3333, 0.5, 0.1209], ["N", 0.5, 0.8333, 0.1209], ["N", 0.5, 0.3333, 0.1209], ["N", 0.6667, 0.6667, 0.1209], ["N", 0.8333, 1.0, 0.1209], ["N", 0.6667, 0.1667, 0.1209], ["N", 0.8333, 0.5, 0.1209], ["N", 0.0, 0.8333, 0.1209], ["N", 1.0, 0.3333, 0.1209], ["Ga", 0.1667, 0.6667, 0.1614], ["Ga", 0.3333, 1.0, 0.1614], ["Ga", 0.1667, 0.1667, 0.1614], ["Ga", 0.3333, 0.5, 0.1614], ["Ga", 0.5, 0.8333, 0.1614], ["Ga", 0.5, 0.3333, 0.1614], ["Ga", 0.6667, 0.6667, 0.1614], ["Ga", 0.8333, 1.0, 0.1614], ["Ga", 0.6667, 0.1667, 0.1614], ["Ga", 0.8333, 0.5, 0.1614], ["Ga", 0.0, 0.8333, 0.1614], ["Ga", 1.0, 0.3333, 0.1614], ["N", 0.0, 0.5, 0.1747], ["N", 0.1667, 0.8333, 0.1747], ["N", 0.0, 0.0, 0.1747], ["N", 0.1667, 0.3333, 0.1747], ["N", 0.3333, 0.6667, 0.1747], ["N", 0.3333, 0.1667, 0.1747], ["N", 0.5, 0.5, 0.1747], ["N", 0.6667, 0.8333, 0.1747], ["N", 0.5, 0.0, 0.1747], ["N", 0.6667, 0.3333, 0.1747], ["N", 0.8333, 0.6667, 0.1747], ["N", 0.8333, 0.1667, 0.1747], ["Ga", 0.0, 0.5, 0.2153], ["Ga", 0.1667, 0.8333, 0.2153], ["Ga", 0.0, 0.0, 0.2153], ["Ga", 0.1667, 0.3333, 0.2153], ["Ga", 0.3333, 0.6667, 0.2153], ["Ga", 0.3333, 0.1667, 0.2153], ["Ga", 0.5, 0.5, 0.2153], ["Ga", 0.6667, 0.8333, 0.2153], ["Ga", 0.5, 0.0, 0.2153], ["Ga", 0.6667, 0.3333, 0.2153], ["Ga", 0.8333, 0.6667, 0.2153], ["Ga", 0.8333, 0.1667, 0.2153], ["N", 0.1667, 0.6667, 0.2285], ["N", 0.3333, 1.0, 0.2285], ["N", 0.1667, 0.1667, 0.2285], ["N", 0.3333, 0.5, 0.2285], ["N", 0.5, 0.8333, 0.2285], ["N", 0.5, 0.3333, 0.2285], ["N", 0.6667, 0.6667, 0.2285], ["N", 0.8333, 1.0, 0.2285], ["N", 0.6667, 0.1667, 0.2285], ["N", 0.8333, 0.5, 0.2285], ["N", 0.0, 0.8333, 0.2285], ["N", 1.0, 0.3333, 0.2285], ["H", 0.3333, 1.0, 0.2497], ["H", 0.1667, 0.1667, 0.2497], ["H", 0.3333, 0.5, 0.2497], ["H", 0.5, 0.8333, 0.2497], ["H", 0.6667, 0.6667, 0.2497], ["H", 0.6667, 0.1667, 0.2497], ["H", 0.8333, 0.5, 0.2497], ["H", 0.0, 0.8333, 0.2497], ["H", 1.0, 0.3333, 0.2497], ["N", 0.6578, 0.8486, 0.7753], ["N", 0.3859, 0.6899, 0.9575], ["O", 0.9454, 0.5428, 0.8334], ["N", 0.1975, 0.0581, 0.8418], ["O", 0.0039, 0.4696, 0.7078], ["O", 0.6482, 0.0775, 0.6547], ["O", 0.4697, 0.1516, 0.8159], ["Hf", 0.3562, 0.3275, 0.6476], ["Si", 0.657, 0.682, 0.8605], ["N", 0.7004, 0.7538, 0.8284], ["Si", 0.2972, 0.7596, 0.9395], ["O", 0.9688, 0.9911, 0.9592], ["Hf", 0.1444, 0.1561, 0.9392], ["O", 0.1371, 0.794, 0.8326], ["N", 0.5595, 0.6694, 0.7243], ["N", 0.1624, 0.3322, 0.6231], ["Hf", 0.4579, 0.5137, 0.754], ["O", 0.8752, 0.1123, 0.7645], ["O", 0.6544, 0.0955, 0.7903], ["Si", 0.376, 0.1128, 0.845], ["Si", 0.5655, 0.3961, 0.8691], ["Hf", 0.0371, 0.0359, 0.6826], ["Si", 0.4852, 0.7025, 0.6306], ["Si", 0.1256, 0.5779, 0.6873], ["O", 0.8659, 0.1909, 0.6201], ["O", 0.8775, 0.2051, 0.714], ["O", 0.6814, 0.3937, 0.8481], ["Si", 0.6211, 0.8294, 0.7383], ["N", 0.194, 0.806, 0.9594], ["O", 0.7032, 0.2926, 0.619], ["O", 0.9673, 0.1452, 0.6635], ["O", 0.7335, 0.3312, 0.7172], ["N", 0.2426, 0.1939, 0.6771], ["O", 0.373, 0.9722, 0.6601], ["Si", 0.123, 0.921, 0.8191], ["Si", 0.8481, 0.3619, 0.9082], ["Hf", 0.0115, 0.6874, 0.9367], ["Si", 0.32, 0.6738, 0.7937], ["Si", 0.8938, 0.1717, 0.8422], ["O", 0.0686, 0.7988, 0.8912], ["O", 0.1701, 0.5, 0.6644], ["O", 0.5872, 0.6506, 0.9195], ["O", 0.2898, 0.3369, 0.7467], ["Hf", 0.9775, 0.7527, 0.6522], ["N", 0.0565, 0.2224, 0.8509], ["Si", 0.329, 0.739, 0.7349], ["Si", 0.5974, 0.3089, 0.7335], ["O", 0.2871, 0.1568, 0.9609], ["Si", 0.8596, 0.3281, 0.701], ["N", 0.5243, 0.5205, 0.9631], ["N", 0.8782, 0.7815, 0.922], ["O", 0.491, 0.8606, 0.7341], ["O", 0.6877, 0.8149, 0.961], ["Si", 0.8555, 0.9048, 0.83], ["Si", 0.1126, 0.6349, 0.833], ["Hf", 0.3416, 0.2724, 0.7129], ["O", 0.6771, 0.6061, 0.6752], ["O", 0.2633, 0.6603, 0.7069], ["O", 0.0187, 0.4952, 0.9646], ["O", 0.4257, 0.251, 0.8634], ["Si", 0.0007, 0.3492, 0.9524], ["N", 0.5631, 0.443, 0.727], ["O", 0.2059, 0.6464, 0.8596], ["O", 0.0348, 0.4963, 0.6184], ["Si", 0.8279, 0.3963, 0.8458], ["O", 0.8131, 0.9848, 0.9174], ["Si", 0.6016, 0.7128, 0.7995], ["O", 0.4535, 0.1825, 0.7206], ["O", 0.1486, 0.1325, 0.8976], ["O", 0.4836, 0.7994, 0.6571], ["Si", 0.4963, 0.9478, 0.6468], ["O", 0.3273, 0.6289, 0.7606], ["Si", 0.572, 0.5583, 0.7012], ["O", 0.8539, 0.5008, 0.9211], ["O", 0.1647, 0.6568, 0.9179], ["Si", 0.5469, 0.1536, 0.7865], ["Si", 0.1718, 0.4985, 0.6307], ["Si", 0.2945, 0.906, 0.7737], ["O", 0.65, 0.8085, 0.8775], ["O", 0.9765, 0.3435, 0.9196], ["O", 0.7937, 0.6709, 0.8716], ["O", 0.3213, 0.1392, 0.6224], ["O", 0.8395, 0.3219, 0.6675], ["O", 0.7861, 0.0917, 0.8697], ["Si", 0.5178, 0.6566, 0.9484], ["Si", 0.0039, 0.1775, 0.6314], ["O", 0.1848, 0.9398, 0.7882], ["Si", 0.783, 0.9615, 0.8843], ["O", 0.8744, 0.3825, 0.8763], ["O", 0.7602, 0.9422, 0.7229], ["O", 0.6158, 0.2957, 0.7675], ["O", 0.2341, 0.8009, 0.7475], ["Si", 0.6759, 0.1966, 0.9515], ["O", 0.9999, 0.0434, 0.6175], ["N", 0.8307, 0.0344, 0.8182], ["O", 0.8388, 0.274, 0.8296], ["O", 0.561, 0.0471, 0.9628], ["O", 0.8446, 0.6358, 0.9644], ["O", 0.8354, 0.2227, 0.9645], ["O", 0.4167, 0.4523, 0.6868], ["O", 0.9073, 0.8321, 0.679], ["O", 0.3924, 0.8659, 0.9146], ["Si", 0.7585, 0.2256, 0.6409], ["O", 0.166, 0.5827, 0.8065], ["O", 0.534, 0.5225, 0.8606], ["O", 0.5553, 0.3744, 0.6479], ["N", 0.8042, 0.6326, 0.6255], ["O", 0.1365, 0.9544, 0.6587], ["O", 0.3538, 0.8331, 0.795], ["O", 0.9635, 0.8763, 0.8135], ["O", 0.5995, 0.4089, 0.9016], ["Hf", 0.2601, 0.8132, 0.8827], ["O", 0.1635, 0.8481, 0.619], ["Si", 0.8938, 0.0922, 0.7317], ["Si", 0.6481, 0.5445, 0.6426], ["Hf", 0.6736, 0.5313, 0.9346], ["Si", 0.9229, 0.8006, 0.8875], ["O", 0.6246, 0.8234, 0.6155], ["N", 0.1199, 0.3034, 0.9605], ["Si", 0.7521, 0.0246, 0.787], ["Si", 0.8285, 0.8822, 0.94], ["O", 0.6582, 0.3269, 0.9631], ["O", 0.4393, 0.6599, 0.8096], ["O", 0.4616, 0.9605, 0.6149], ["O", 0.7059, 0.2223, 0.9187], ["O", 0.0686, 0.6706, 0.6732], ["N", 0.3196, 0.6357, 0.6178], ["N", 0.505, 0.5526, 0.6278], ["O", 0.0325, 0.0878, 0.7225], ["Si", 0.2665, 0.9861, 0.6386], ["N", 0.9236, 0.9415, 0.8673], ["Si", 0.1032, 0.1153, 0.8642], ["O", 0.4256, 0.0505, 0.7656], ["O", 0.3813, 0.9886, 0.8618], ["O", 0.5841, 0.5719, 0.7856]]}, "structure_after_r2scan": {"lattice_angstrom": [[9.567, 5.524, 0.0], [-9.567, 5.524, 0.0], [0.0, 0.0, 48.261]], "sites_fractional": [["Ga", 0.0008, 0.4997, 0.5813], ["Ga", 0.1661, 0.8329, 0.5801], ["Ga", 0.9976, 0.0014, 0.5807], ["Ga", 0.1689, 0.3322, 0.5816], ["Ga", 0.3288, 0.6667, 0.579], ["Ga", 0.3315, 0.1611, 0.5824], ["Ga", 0.499, 0.5094, 0.5847], ["Ga", 0.6631, 0.8323, 0.5793], ["Ga", 0.4976, 0.994, 0.5785], ["Ga", 0.6704, 0.3291, 0.5836], ["Ga", 0.8278, 0.6616, 0.5868], ["Ga", 0.832, 0.1675, 0.5801], ["N", 0.1626, 0.6667, 0.5666], ["N", 0.3325, 0.001, 0.567], ["N", 0.1694, 0.1664, 0.5681], ["N", 0.3333, 0.4967, 0.5676], ["N", 0.496, 0.8291, 0.5654], ["N", 0.5011, 0.3358, 0.5727], ["N", 0.667, 0.6642, 0.5689], ["N", 0.8303, 0.0005, 0.5676], ["N", 0.6656, 0.1642, 0.5675], ["N", 0.8326, 0.4994, 0.5697], ["N", 0.993, 0.8301, 0.5699], ["N", 0.0008, 0.3312, 0.5678], ["Ga", 0.1661, 0.6667, 0.527], ["Ga", 0.3329, 0.0004, 0.5271], ["Ga", 0.1675, 0.1671, 0.5278], ["Ga", 0.334, 0.4991, 0.5276], ["Ga", 0.4995, 0.8326, 0.5263], ["Ga", 0.5004, 0.3344, 0.5293], ["Ga", 0.6671, 0.6654, 0.5285], ["Ga", 0.8328, 0.0002, 0.5273], ["Ga", 0.6669, 0.1668, 0.5273], ["Ga", 0.8334, 0.5009, 0.5289], ["Ga", 0.9975, 0.8317, 0.5287], ["Ga", 0.0006, 0.3335, 0.5276], ["N", 0.0, 0.5, 0.5143], ["N", 0.1667, 0.8333, 0.5143], ["N", 0.0, 0.0, 0.5143], ["N", 0.1667, 0.3333, 0.5143], ["N", 0.3333, 0.6667, 0.5143], ["N", 0.3333, 0.1667, 0.5143], ["N", 0.5, 0.5, 0.5143], ["N", 0.6667, 0.8333, 0.5143], ["N", 0.5, 0.0, 0.5143], ["N", 0.6667, 0.3333, 0.5143], ["N", 0.8333, 0.6667, 0.5143], ["N", 0.8333, 0.1667, 0.5143], ["Ga", 0.0, 0.5, 0.4737], ["Ga", 0.1667, 0.8333, 0.4737], ["Ga", 0.0, 0.0, 0.4737], ["Ga", 0.1667, 0.3333, 0.4737], ["Ga", 0.3333, 0.6667, 0.4737], ["Ga", 0.3333, 0.1667, 0.4737], ["Ga", 0.5, 0.5, 0.4737], ["Ga", 0.6667, 0.8333, 0.4737], ["Ga", 0.5, 0.0, 0.4737], ["Ga", 0.6667, 0.3333, 0.4737], ["Ga", 0.8333, 0.6667, 0.4737], ["Ga", 0.8333, 0.1667, 0.4737], ["N", 0.1667, 0.6667, 0.4605], ["N", 0.3333, 1.0, 0.4605], ["N", 0.1667, 0.1667, 0.4605], ["N", 0.3333, 0.5, 0.4605], ["N", 0.5, 0.8333, 0.4605], ["N", 0.5, 0.3333, 0.4605], ["N", 0.6667, 0.6667, 0.4605], ["N", 0.8333, 1.0, 0.4605], ["N", 0.6667, 0.1667, 0.4605], ["N", 0.8333, 0.5, 0.4605], ["N", 0.0, 0.8333, 0.4605], ["N", 1.0, 0.3333, 0.4605], ["Ga", 0.1667, 0.6667, 0.4199], ["Ga", 0.3333, 1.0, 0.4199], ["Ga", 0.1667, 0.1667, 0.4199], ["Ga", 0.3333, 0.5, 0.4199], ["Ga", 0.5, 0.8333, 0.4199], ["Ga", 0.5, 0.3333, 0.4199], ["Ga", 0.6667, 0.6667, 0.4199], ["Ga", 0.8333, 1.0, 0.4199], ["Ga", 0.6667, 0.1667, 0.4199], ["Ga", 0.8333, 0.5, 0.4199], ["Ga", 0.0, 0.8333, 0.4199], ["Ga", 1.0, 0.3333, 0.4199], ["N", 0.0, 0.5, 0.4067], ["N", 0.1667, 0.8333, 0.4067], ["N", 0.0, 0.0, 0.4067], ["N", 0.1667, 0.3333, 0.4067], ["N", 0.3333, 0.6667, 0.4067], ["N", 0.3333, 0.1667, 0.4067], ["N", 0.5, 0.5, 0.4067], ["N", 0.6667, 0.8333, 0.4067], ["N", 0.5, 0.0, 0.4067], ["N", 0.6667, 0.3333, 0.4067], ["N", 0.8333, 0.6667, 0.4067], ["N", 0.8333, 0.1667, 0.4067], ["Ga", 0.0, 0.5, 0.3661], ["Ga", 0.1667, 0.8333, 0.3661], ["Ga", 0.0, 0.0, 0.3661], ["Ga", 0.1667, 0.3333, 0.3661], ["Ga", 0.3333, 0.6667, 0.3661], ["Ga", 0.3333, 0.1667, 0.3661], ["Ga", 0.5, 0.5, 0.3661], ["Ga", 0.6667, 0.8333, 0.3661], ["Ga", 0.5, 0.0, 0.3661], ["Ga", 0.6667, 0.3333, 0.3661], ["Ga", 0.8333, 0.6667, 0.3661], ["Ga", 0.8333, 0.1667, 0.3661], ["N", 0.1667, 0.6667, 0.3528], ["N", 0.3333, 1.0, 0.3528], ["N", 0.1667, 0.1667, 0.3528], ["N", 0.3333, 0.5, 0.3528], ["N", 0.5, 0.8333, 0.3528], ["N", 0.5, 0.3333, 0.3528], ["N", 0.6667, 0.6667, 0.3528], ["N", 0.8333, 1.0, 0.3528], ["N", 0.6667, 0.1667, 0.3528], ["N", 0.8333, 0.5, 0.3528], ["N", 0.0, 0.8333, 0.3528], ["N", 1.0, 0.3333, 0.3528], ["H", 0.3333, 1.0, 0.3317], ["H", 0.1667, 0.1667, 0.3317], ["H", 0.3333, 0.5, 0.3317], ["H", 0.5, 0.8333, 0.3317], ["H", 0.6667, 0.6667, 0.3317], ["H", 0.6667, 0.1667, 0.3317], ["H", 0.8333, 0.5, 0.3317], ["H", 0.0, 0.8333, 0.3317], ["H", 1.0, 0.3333, 0.3317], ["Ga", 0.004, 0.5046, 0.0026], ["Ga", 0.176, 0.8343, 0.9968], ["Ga", 0.9989, 0.9996, 0.0003], ["Ga", 0.1652, 0.3327, 0.9987], ["Ga", 0.3371, 0.6672, 0.997], ["Ga", 0.3301, 0.1662, 0.9978], ["Ga", 0.5, 0.4989, 0.0006], ["Ga", 0.6693, 0.8329, 0.0012], ["Ga", 0.5062, 0.0058, 0.9993], ["Ga", 0.6656, 0.3374, 0.0018], ["Ga", 0.8347, 0.6646, 0.0013], ["Ga", 0.8338, 0.1734, 0.0031], ["N", 0.1743, 0.6698, 0.0133], ["N", 0.3374, 0.0035, 0.0117], ["N", 0.1643, 0.1657, 0.0128], ["N", 0.3313, 0.4998, 0.0126], ["N", 0.5032, 0.8361, 0.0122], ["N", 0.4954, 0.3302, 0.0133], ["N", 0.6707, 0.6691, 0.0144], ["N", 0.8339, 0.0032, 0.0126], ["N", 0.6677, 0.171, 0.0148], ["N", 0.8346, 0.4995, 0.0147], ["N", 0.0057, 0.8357, 0.0117], ["N", 0.0024, 0.3355, 0.0146], ["Ga", 0.169, 0.6681, 0.0534], ["Ga", 0.3336, 0.0007, 0.0527], ["Ga", 0.167, 0.1672, 0.0534], ["Ga", 0.3324, 0.5004, 0.0531], ["Ga", 0.4995, 0.8334, 0.0532], ["Ga", 0.4984, 0.3324, 0.0537], ["Ga", 0.6671, 0.6666, 0.0543], ["Ga", 0.8335, 0.0001, 0.054], ["Ga", 0.666, 0.167, 0.0546], ["Ga", 0.8334, 0.4996, 0.0546], ["Ga", 0.0018, 0.8337, 0.0531], ["Ga", 0.0014, 0.3341, 0.0545], ["N", 0.0, 0.5, 0.0671], ["N", 0.1667, 0.8333, 0.0671], ["N", 0.0, 0.0, 0.0671], ["N", 0.1667, 0.3333, 0.0671], ["N", 0.3333, 0.6667, 0.0671], ["N", 0.3333, 0.1667, 0.0671], ["N", 0.5, 0.5, 0.0671], ["N", 0.6667, 0.8333, 0.0671], ["N", 0.5, 0.0, 0.0671], ["N", 0.6667, 0.3333, 0.0671], ["N", 0.8333, 0.6667, 0.0671], ["N", 0.8333, 0.1667, 0.0671], ["Ga", 0.0, 0.5, 0.1076], ["Ga", 0.1667, 0.8333, 0.1076], ["Ga", 0.0, 0.0, 0.1076], ["Ga", 0.1667, 0.3333, 0.1076], ["Ga", 0.3333, 0.6667, 0.1076], ["Ga", 0.3333, 0.1667, 0.1076], ["Ga", 0.5, 0.5, 0.1076], ["Ga", 0.6667, 0.8333, 0.1076], ["Ga", 0.5, 0.0, 0.1076], ["Ga", 0.6667, 0.3333, 0.1076], ["Ga", 0.8333, 0.6667, 0.1076], ["Ga", 0.8333, 0.1667, 0.1076], ["N", 0.1667, 0.6667, 0.1209], ["N", 0.3333, 1.0, 0.1209], ["N", 0.1667, 0.1667, 0.1209], ["N", 0.3333, 0.5, 0.1209], ["N", 0.5, 0.8333, 0.1209], ["N", 0.5, 0.3333, 0.1209], ["N", 0.6667, 0.6667, 0.1209], ["N", 0.8333, 1.0, 0.1209], ["N", 0.6667, 0.1667, 0.1209], ["N", 0.8333, 0.5, 0.1209], ["N", 0.0, 0.8333, 0.1209], ["N", 1.0, 0.3333, 0.1209], ["Ga", 0.1667, 0.6667, 0.1614], ["Ga", 0.3333, 1.0, 0.1614], ["Ga", 0.1667, 0.1667, 0.1614], ["Ga", 0.3333, 0.5, 0.1614], ["Ga", 0.5, 0.8333, 0.1614], ["Ga", 0.5, 0.3333, 0.1614], ["Ga", 0.6667, 0.6667, 0.1614], ["Ga", 0.8333, 1.0, 0.1614], ["Ga", 0.6667, 0.1667, 0.1614], ["Ga", 0.8333, 0.5, 0.1614], ["Ga", 0.0, 0.8333, 0.1614], ["Ga", 1.0, 0.3333, 0.1614], ["N", 0.0, 0.5, 0.1747], ["N", 0.1667, 0.8333, 0.1747], ["N", 0.0, 0.0, 0.1747], ["N", 0.1667, 0.3333, 0.1747], ["N", 0.3333, 0.6667, 0.1747], ["N", 0.3333, 0.1667, 0.1747], ["N", 0.5, 0.5, 0.1747], ["N", 0.6667, 0.8333, 0.1747], ["N", 0.5, 0.0, 0.1747], ["N", 0.6667, 0.3333, 0.1747], ["N", 0.8333, 0.6667, 0.1747], ["N", 0.8333, 0.1667, 0.1747], ["Ga", 0.0, 0.5, 0.2153], ["Ga", 0.1667, 0.8333, 0.2153], ["Ga", 0.0, 0.0, 0.2153], ["Ga", 0.1667, 0.3333, 0.2153], ["Ga", 0.3333, 0.6667, 0.2153], ["Ga", 0.3333, 0.1667, 0.2153], ["Ga", 0.5, 0.5, 0.2153], ["Ga", 0.6667, 0.8333, 0.2153], ["Ga", 0.5, 0.0, 0.2153], ["Ga", 0.6667, 0.3333, 0.2153], ["Ga", 0.8333, 0.6667, 0.2153], ["Ga", 0.8333, 0.1667, 0.2153], ["N", 0.1667, 0.6667, 0.2285], ["N", 0.3333, 1.0, 0.2285], ["N", 0.1667, 0.1667, 0.2285], ["N", 0.3333, 0.5, 0.2285], ["N", 0.5, 0.8333, 0.2285], ["N", 0.5, 0.3333, 0.2285], ["N", 0.6667, 0.6667, 0.2285], ["N", 0.8333, 1.0, 0.2285], ["N", 0.6667, 0.1667, 0.2285], ["N", 0.8333, 0.5, 0.2285], ["N", 0.0, 0.8333, 0.2285], ["N", 1.0, 0.3333, 0.2285], ["H", 0.3333, 1.0, 0.2497], ["H", 0.1667, 0.1667, 0.2497], ["H", 0.3333, 0.5, 0.2497], ["H", 0.5, 0.8333, 0.2497], ["H", 0.6667, 0.6667, 0.2497], ["H", 0.6667, 0.1667, 0.2497], ["H", 0.8333, 0.5, 0.2497], ["H", 0.0, 0.8333, 0.2497], ["H", 1.0, 0.3333, 0.2497], ["N", 0.6404, 0.8427, 0.7756], ["N", 0.3797, 0.691, 0.9569], ["O", 0.9247, 0.5394, 0.8318], ["N", 0.1808, 0.0602, 0.8403], ["O", 0.024, 0.4501, 0.7077], ["O", 0.6403, 0.0879, 0.6566], ["O", 0.4559, 0.1572, 0.8158], ["Hf", 0.351, 0.3233, 0.6483], ["Si", 0.6425, 0.678, 0.8609], ["N", 0.682, 0.7447, 0.8284], ["Si", 0.2899, 0.7603, 0.9387], ["O", 0.965, 0.993, 0.9589], ["Hf", 0.1407, 0.1581, 0.9383], ["O", 0.1126, 0.7945, 0.8304], ["N", 0.5449, 0.6677, 0.7234], ["N", 0.1627, 0.3355, 0.6234], ["Hf", 0.4378, 0.5086, 0.7527], ["O", 0.8509, 0.1107, 0.765], ["O", 0.6257, 0.084, 0.7901], ["Si", 0.3583, 0.1125, 0.8442], ["Si", 0.5483, 0.3911, 0.8701], ["Hf", 0.0403, 0.0452, 0.6856], ["Si", 0.4849, 0.7089, 0.6308], ["Si", 0.1266, 0.5767, 0.6876], ["O", 0.8617, 0.1934, 0.6217], ["O", 0.8321, 0.1902, 0.7145], ["O", 0.6653, 0.3905, 0.8493], ["Si", 0.6093, 0.8259, 0.7386], ["N", 0.1876, 0.8072, 0.9588], ["O", 0.7065, 0.3012, 0.6192], ["O", 0.975, 0.152, 0.6644], ["O", 0.7734, 0.3887, 0.7199], ["N", 0.2504, 0.1827, 0.6786], ["O", 0.3594, 0.971, 0.6594], ["Si", 0.1032, 0.9244, 0.8171], ["Si", 0.8432, 0.3642, 0.9076], ["Hf", 0.0041, 0.6901, 0.9359], ["Si", 0.3063, 0.6863, 0.793], ["Si", 0.8724, 0.1673, 0.8421], ["O", 0.0573, 0.7988, 0.8902], ["O", 0.1798, 0.5127, 0.6636], ["O", 0.5789, 0.6487, 0.9191], ["O", 0.2966, 0.3191, 0.7449], ["Hf", 0.9438, 0.7402, 0.6603], ["N", 0.0359, 0.2179, 0.85], ["Si", 0.3246, 0.752, 0.7344], ["Si", 0.6254, 0.3355, 0.735], ["O", 0.2805, 0.1554, 0.9604], ["Si", 0.8625, 0.336, 0.702], ["N", 0.5187, 0.5219, 0.963], ["N", 0.871, 0.7833, 0.9216], ["O", 0.4873, 0.8692, 0.7342], ["O", 0.6837, 0.8152, 0.9609], ["Si", 0.8338, 0.9001, 0.8294], ["Si", 0.0912, 0.6376, 0.8311], ["Hf", 0.3688, 0.2685, 0.7122], ["O", 0.6854, 0.6058, 0.6755], ["O", 0.2644, 0.6731, 0.7062], ["O", 0.014, 0.4946, 0.9644], ["O", 0.4082, 0.2469, 0.864], ["Si", 0.9962, 0.3498, 0.9518], ["N", 0.5732, 0.4567, 0.7288], ["O", 0.1848, 0.6476, 0.8577], ["O", 0.0357, 0.4975, 0.6182], ["Si", 0.812, 0.3947, 0.8457], ["O", 0.8033, 0.984, 0.9174], ["Si", 0.5768, 0.7095, 0.8004], ["O", 0.5026, 0.2019, 0.7185], ["O", 0.1326, 0.129, 0.8966], ["O", 0.4828, 0.8079, 0.6569], ["Si", 0.4911, 0.9556, 0.6474], ["O", 0.317, 0.639, 0.7602], ["Si", 0.5771, 0.5632, 0.702], ["O", 0.8468, 0.5026, 0.9205], ["O", 0.1553, 0.6568, 0.9174], ["Si", 0.5341, 0.1596, 0.7863], ["Si", 0.1749, 0.5045, 0.6301], ["Si", 0.2808, 0.9194, 0.7718], ["O", 0.6369, 0.8064, 0.8775], ["O", 0.9717, 0.3464, 0.9191], ["O", 0.7803, 0.6683, 0.8719], ["O", 0.307, 0.1357, 0.6227], ["O", 0.8364, 0.3313, 0.6685], ["O", 0.7694, 0.0895, 0.8703], ["Si", 0.5118, 0.6573, 0.9481], ["Si", 0.0024, 0.1821, 0.6319], ["O", 0.1631, 0.9422, 0.786], ["Si", 0.7696, 0.9595, 0.8842], ["O", 0.8689, 0.3872, 0.8757], ["O", 0.751, 0.9355, 0.7238], ["O", 0.6242, 0.3053, 0.7688], ["O", 0.2298, 0.8184, 0.7448], ["Si", 0.6722, 0.1978, 0.951], ["O", 0.9948, 0.0498, 0.6169], ["N", 0.8038, 0.0276, 0.8187], ["O", 0.816, 0.2686, 0.8297], ["O", 0.5567, 0.0487, 0.9624], ["O", 0.8407, 0.6374, 0.9641], ["O", 0.8313, 0.2229, 0.964], ["O", 0.426, 0.4467, 0.6869], ["O", 0.9078, 0.8406, 0.6886], ["O", 0.3833, 0.8644, 0.9135], ["Si", 0.7551, 0.232, 0.6421], ["O", 0.1489, 0.5934, 0.8041], ["O", 0.5186, 0.5188, 0.8619], ["O", 0.5503, 0.3734, 0.6466], ["N", 0.8008, 0.6386, 0.6266], ["O", 0.1058, 0.9386, 0.6564], ["O", 0.3398, 0.8459, 0.7929], ["O", 0.9442, 0.8816, 0.8116], ["O", 0.5836, 0.4024, 0.9026], ["Hf", 0.2477, 0.8117, 0.8818], ["O", 0.1727, 0.8476, 0.6175], ["Si", 0.8718, 0.092, 0.7322], ["Si", 0.6419, 0.5439, 0.6423], ["Hf", 0.6664, 0.5311, 0.9343], ["Si", 0.911, 0.8005, 0.8869], ["O", 0.6274, 0.8237, 0.6158], ["N", 0.115, 0.3028, 0.96], ["Si", 0.7281, 0.0187, 0.7872], ["Si", 0.824, 0.8848, 0.9398], ["O", 0.6552, 0.3281, 0.9629], ["O", 0.4217, 0.6773, 0.8115], ["O", 0.4756, 0.9724, 0.615], ["O", 0.7016, 0.2244, 0.9183], ["O", 0.0476, 0.656, 0.6764], ["N", 0.3212, 0.642, 0.6171], ["N", 0.4998, 0.5545, 0.6289], ["O", 0.0182, 0.1065, 0.7232], ["Si", 0.247, 0.9786, 0.6384], ["N", 0.9077, 0.9385, 0.8667], ["Si", 0.0857, 0.1136, 0.8631], ["O", 0.407, 0.0706, 0.765], ["O", 0.3612, 0.9852, 0.8603], ["O", 0.5413, 0.5613, 0.787]]}, "definitions": "The barrier for holes is the channel's valence edge less the insulator's, and that for electrons is the insulator's conduction edge less the channel's. By our own rule, the glass's valence edge passes over one filled level for every 20 anions, which in oxides usually puts it 0.2 to 0.7 eV under the highest, and with nitrogen can put it further. Its conduction edge passes over up to as many empty levels that are spread over fewer than ten atoms.", "run_times": ["r²SCAN and HSE06 on the channel's crystal (4 atoms): 11 s on 16 vCPUs (Intel Xeon).", "melt, quench and vibrations of the glass with PET-MAD, 6 runs (113 atoms): 1,126 to 2,571 s each on 4 vCPUs (AMD EPYC, Intel Xeon).", "r²SCAN relaxation of the glass in the DFT code, 6 runs (113 atoms): 165 to 603 s each on 16 vCPUs (AMD EPYC, Intel Xeon).", "levels of the glass in the DFT code, once with HSE06 and twice with dielectric-dependent PBE0, 6 runs (113 atoms): 257 to 1,004 s each on 16 vCPUs (AMD EPYC, Intel Xeon).", "melt and quench of the insulator on the channel with PET-MAD, 10 runs (303 atoms): 689 to 1,974 s each on 16 vCPUs (AMD EPYC, Intel Xeon).", "r²SCAN relaxation of the stack in the DFT code, 10 runs (393 atoms): 379 to 1,707 s each on 16 vCPUs (AMD EPYC, Intel Xeon)."]}